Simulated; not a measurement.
{"formula": "V4O3F9", "space_group": "P1", "property": "effective masses", "method": {"name": "r²SCAN+U without spin–orbit coupling or phonons, as the bare bands' conductivity masses, averaged over each edge's carriers at 300 K", "program": "The DFT code and BoltzTraP2 26.3.1"}, "notes": ["A carrier's mass is the harmonic mean over directions.", "The distance to the next band is the least at one k-point, among the states within 0.1 eV of the edge.", "A density-of-states mass is that of one band with both spins which would hold as many carriers.", "The moments are held in their order, which a real crystal may have lost at 300 K. Another order, even of nearly the same energy, can halve or double a heavy mass.", "Values are capped at 50 mₑ. A heavier mass is only rough, and the interpolation's noise can make it far too light.", "These masses can depend strongly on the U, and with the same U two codes differed by a quarter in one of our tests. Real carriers in such a crystal may hop as small polarons, which are left out.", "Coordinates of k are in the reciprocal axes of the conventional cell.", "The remaining notes are on the crystal's structure and ground state.", "In our tests on five chlorides and bromides, the gap in r²SCAN with a U was up to 1.5 eV too narrow. We have tested no fluoride, whose gap may be several eV too narrow.", "r²SCAN+U can choose the wrong magnetic order, or give one to a crystal that really has none."], "caution": "Some of these results are doubtful; see the notes after them.", "values": {"electron_mass_mₑ": 5.2, "electron_masses_by_direction_mₑ": {"along [1−10]": 1.8, "along [110]": "over 50", "normal to the ab plane": "over 50"}, "electron_density_of_states_mass_mₑ": 4.1, "effective_density_of_conduction_states_at_300_K_per_cm3": 2.1e+20, "conduction_bottom_at": "zone-boundary point k = (0, 0, 0.5)", "distance_to_the_next_conduction_band_of_its_spin_eV": 0.42, "distance_to_the_conduction_bottom_of_the_other_spin_eV": 0.4, "hole_mass_mₑ": 4.9, "hole_masses_by_direction_mₑ": {"along b": 1.7, "at 9° from the normal to the bc plane": "over 50", "normal to the ab plane": "over 50"}, "hole_density_of_states_mass_mₑ": 5.8, "effective_density_of_valence_states_at_300_K_per_cm3": 3.5e+20, "valence_top_at": "near k = (0.2, 0.51, −0.09)", "distance_to_the_next_valence_band_of_its_spin_eV": 0.08, "distance_to_the_valence_top_of_the_other_spin_eV": 0.09}, "structure": {"cell": {"a": 5.121, "b": 5.287, "c": 17.101, "alpha": 88.97, "beta": 81.78, "gamma": 61.18}, "sites": [["V", "1a", 0, 0, 0], ["V", "1a", 0.0047, 0.5281, 0.4982], ["V", "1a", 0.2401, 0.3974, 0.1293], ["V", "1a", 0.2696, 0.8754, 0.6306], ["V", "1a", 0.5294, 0.2969, 0.7506], ["V", "1a", 0.5506, 0.7617, 0.2524], ["V", "1a", 0.767, 0.6456, 0.8753], ["V", "1a", 0.7753, 0.1082, 0.3774], ["O", "1a", 0.3066, 0.6059, 0.6865], ["O", "1a", 0.6739, 0.4643, 0.7935], ["O", "1a", 0.6839, 0.9458, 0.2932], ["O", "1a", 0.8268, 0.8015, 0.4419], ["O", "1a", 0.8648, 0.8229, 0.958], ["O", "1a", 0.8814, 0.5754, 0.1679], ["F", "1a", 0.1876, 0.4205, 0.8361], ["F", "1a", 0.1942, 0.9085, 0.336], ["F", "1a", 0.1991, 0.2171, 0.0393], ["F", "1a", 0.2164, 0.7132, 0.5378], ["F", "1a", 0.2327, 0.2031, 0.5635], ["F", "1a", 0.2497, 0.697, 0.0637], ["F", "1a", 0.3155, 0.0488, 0.1841], ["F", "1a", 0.3328, 0.087, 0.7094], ["F", "1a", 0.348, 0.8718, 0.915], ["F", "1a", 0.3509, 0.3212, 0.4163], ["F", "1a", 0.3745, 0.5309, 0.2118], ["F", "1a", 0.6917, 0.1757, 0.0896], ["F", "1a", 0.701, 0.6924, 0.5906], ["F", "1a", 0.7409, 0.4299, 0.3167], ["F", "1a", 0.7414, 0.9393, 0.8055], ["F", "1a", 0.7911, 0.3506, 0.9446], ["F", "1a", 0.8374, 0.1147, 0.6593], ["F", "1a", 0.8436, 0.2922, 0.4679]], "relaxed_in": "r²SCAN+U (U = 1 eV on V)", "starting_structure": "a calculated one from the Materials Project"}, "ground_state": {"method": "r²SCAN+U", "program": "dft", "energy_above_hull_meV_per_atom": 3, "magnetic_order": "ferrimagnetic", "kind_of_order_is_decided_in_this_method": false}, "notes_on_the_results": {"notes": ["Electrons, whose edge lies at the zone-boundary point k = (0, 0, 0.5): 1.79 mₑ along [1−10], 53 along [110] and over 100000 normal to the ab plane, with a harmonic mean of 5.19. Their density-of-states mass, that of one band with both spins which would hold as many carriers as all their valleys do, is 4.14 mₑ. At the edge's own wavevector, the next band of its spin lies 0.53 eV higher. Among the states within 0.1 eV of the edge, that vertical distance falls to about 0.42 eV. The other spin's edge lies about 0.40 eV higher.", "Holes, whose edge lies at a point near k = (0.2, 0.51, −0.09): 1.66 mₑ along b, 140 at 9° from the normal to the bc plane and over 99000 normal to the ab plane, with a harmonic mean of 4.93. Their density-of-states mass, that of one band with both spins which would hold as many carriers as all their valleys do, is 5.77 mₑ. At the edge's own wavevector, the next band of its spin lies 0.23 eV lower. Among the states within 0.1 eV of the edge, that vertical distance falls to about 0.08 eV. The other spin's edge lies about 0.09 eV lower.", "HSE06 puts the valence top at zone-boundary point k = (0, 0.5, 0), so the holes' masses may differ from these.", "The gap of these bands, 0.92 eV, is well under HSE06's, 2.15, but HSE06 can overstate the gaps of such compounds, so either may be the nearer.", "The remaining notes are on the crystal's structure and ground state.", "The magnetic order is undecided, since the lowest states are too close to rank with confidence."], "on_the_method": {"known_error": "We have no test on magnets or on bands as narrow as its electrons' and holes', whose masses depend strongly on the functional and the U, and whose real carriers often hop as small polarons."}}, "run_times": {"this_property": ["r²SCAN+U single point with band energies, 5 runs (32 atoms, 112 k-points, spin-polarised): from 55 s (bands at 1 k-point) to 3.7 min (bands at 320 k-points) on 16 vCPUs (AMD EPYC), summing to 12 min.", "BoltzTraP2, band interpolation and Boltzmann transport (32 atoms, 9 bands, 327 irreducible k-points): 4 s on 4 vCPUs (Intel Xeon).", "Together these used 3.3 vCPU-hours."]}}